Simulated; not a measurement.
{"formula": "Ca2TaVO6", "space_group": "P-1", "property": "magnetic ground state among collinear orders", "method": {"name": "r²SCAN+U (U = 1 eV on V)", "program": "dft", "known_error": "On oxides and halides with a U in our tests, it told rightly whether a magnet has a net moment or is an antiferromagnet in 158 of 184, missed measured ordered moments by 0.3 μB on average, and gave an order to 10 of 11 that really have none. Its competing phases and elements may have used any of our builds. Put on one zero, their energies agreed within 0.13 meV per atom in nine of ten, but about one magnetic run in fifty ended in another state."}, "notes": ["The moments are spins alone, and a site's is that within a sphere whose radius is about 0.4 of its atom's shortest bond.", "A label such as V1 counts that element's sites, in the structure's order.", "The values with spin–orbit coupling rest on a further run, with no atom moved and the spins started along c. All the others leave it out.", "In our tests on oxides, the gap in r²SCAN with a U missed measured ones by 0.5 eV on average, and was about as often too wide as too narrow.", "With a U, an order of the d orbitals can distort a crystal far more than it really does."], "caution": "Some of these results are doubtful; see the notes after them.", "values": {"magnetic_order": "antiferromagnetic", "kind_of_order_is_decided_in_this_method": true, "net_moment_μB_per_formula_unit": 0.0, "site_moments_μB": {"V1": [1.51, -1.51], "V2": [1.52, -1.52], "O6": [0.04, -0.04]}, "with_spin_orbit": {"sizes_of_spin_moments_μB": {"V": 1.51}}, "without_it_on_the_same_k_points": {"sizes_of_spin_moments_μB": {"V": 1.51}}, "list_of_orders": [{"order": "the ground state's order (spins opposed in none of the V1–V2 pairs at 3.85 Å, none of the V1–V1 pairs at 5.44 Å and all at 5.60 Å)", "energy_meV_per_magnetic_atom": -5.3}, {"order": "spins opposed in none of the V1–V2 pairs at 3.85 Å, all of the V1–V1 pairs at 5.44 Å and all at 5.60 Å", "energy_meV_per_magnetic_atom": -4.7}, {"order": "spins opposed in none of the V1–V2 pairs at 3.85 Å, all of the V1–V1 pairs at 5.44 Å and none at 5.60 Å", "energy_meV_per_magnetic_atom": -4.1}, {"order": "parallel spins", "energy_meV_per_magnetic_atom": 0}, {"order": "spins opposed in all of the V1–V2 pairs at 3.85 Å, none of the V1–V1 pairs at 5.44 Å and all at 5.60 Å", "energy_meV_per_magnetic_atom": 33}]}, "structure": {"cell": {"a": 5.434, "b": 5.595, "c": 7.693, "alpha": 90.08, "beta": 90.12, "gamma": 90.15}, "sites": [["Ca", "2i", 0.0089, 0.5409, 0.2499], ["Ca", "2i", 0.4867, 0.0611, 0.2505], ["Ta", "1a", 0, 0, 0], ["Ta", "1b", 0, 0, 0.5], ["V", "1e", 0.5, 0.5, 0], ["V", "1h", 0.5, 0.5, 0.5], ["O", "2i", 0.0928, 0.0279, 0.7502], ["O", "2i", 0.1965, 0.2865, 0.0489], ["O", "2i", 0.1995, 0.2899, 0.4537], ["O", "2i", 0.289, 0.802, 0.4545], ["O", "2i", 0.2917, 0.7982, 0.0446], ["O", "2i", 0.4172, 0.5239, 0.75]], "relaxed_in": "r²SCAN+U (U = 1 eV on V)", "starting_structure": "a calculated one from the Materials Project"}, "ground_state": {"method": "r²SCAN+U", "program": "dft", "energy_above_hull_meV_per_atom": 14}, "notes_on_the_results": {"notes": ["By their coarse meshes of k-points, the list's energies can be several meV off.", "The crystal's structure is within 0.1 Å of space group P2_1/m.", "The crystal's relaxation began in space group P2_1/m with 20 atoms in the primitive cell, and didn't keep that symmetry.", "The crystal lies 14 meV per atom above another structure of this formula, one from Alexandria in space group P2_1/c.", "Spins are parallel out to 5.43 Å, and opposed in all of the V1–V1 pairs at 5.60 Å and in all of the V2–V2 pairs at 5.60 Å. The spins form alternating (010) layers, 5.6 Å apart. The pairs that O bridges at over 140° are V–O–V at 3.85 Å (153°), all parallel.", "This is the lowest state found from 13 collinear starts. The list's distances and energies, per V, are from rougher runs with fewer k-points, on the structure relaxed from parallel spins. With the two compared states relaxed and with the full k-points, this state lies 5.3 meV per V below parallel spins. The list leaves out further states, from +12.3 up.", "The electrons with a U may settle in several states, and this is the lowest that a search found in this cell. The orbitals with a U have less symmetry than the starting structure, and the atoms were free to follow. A run that starts from free atoms' orbitals, with high parallel spins, ends instead in another insulating state. That lies 13 meV per atom above the lowest state that a search of the orbitals finds, with both on a starting guess that a learned potential had relaxed and DFT hadn't."]}}